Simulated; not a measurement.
{"formula": "C13H15NOS2", "space_group": "P2_1", "property": "refractive index and optical absorption", "method": {"name": "r²SCAN+rVV10 by independent particles, moved to HSE06's gap, without excitons, local fields, phonons or spin–orbit coupling", "program": "dft", "known_error": "In our tests on three crystals of molecules or rare-gas atoms the refractive index was 6 to 9% too high, partly because their relaxed cells are denser than the measured ones."}, "notes": ["Local fields, which are strong in a molecule or a molecular ion, would lower the index most along its bonds, and can halve the birefringence, though they hardly changed a carbonate's.", "The onsets rest on HSE06's gap, which is too narrow in such crystals, and leave out excitons, which lower a real edge and so take back much of that error, or reverse it. In our two tests, that gap lay 0.3 and 0.4 eV above the measured edge of absorption.", "Coordinates of k are in the reciprocal axes of the conventional cell.", "The remaining notes are on the crystal's structure and ground state.", "In a crystal of molecules, the gap in r²SCAN+rVV10 was typically 35 to 45% narrower than by G₀W₀ in our tests."], "structure": {"cell": {"a": 8.83, "b": 6.921, "c": 10.094, "beta": 96.42}, "sites": [["C", "2a", 0.0322, 0, 0.3357], ["C", "2a", 0.0746, 0.347, 0.7242], ["C", "2a", 0.1634, 0.0316, 0.2526], ["C", "2a", 0.1839, 0.7739, 0.905], ["C", "2a", 0.2181, 0.6383, 1.0053], ["C", "2a", 0.2377, 0.9469, 0.6975], ["C", "2a", 0.2665, 0.3766, 0.5571], ["C", "2a", 0.2793, 0.799, 0.8046], ["C", "2a", 0.3043, 0.1466, 0.7381], ["C", "2a", 0.3512, 0.5301, 1.009], ["C", "2a", 0.4125, 0.6893, 0.8094], ["C", "2a", 0.4499, 0.5584, 0.9127], ["C", "2a", 0.4663, 0.1711, 0.703], ["H", "2a", 0.0313, 0.633, 0.6519], ["H", "2a", 0.0731, 0.9554, 0.4374], ["H", "2a", 0.0811, 0.8604, 0.9032], ["H", "2a", 0.1138, 0.9596, 0.6803], ["H", "2a", 0.1219, 0.0732, 0.1506], ["H", "2a", 0.1411, 0.6192, 0.0804], ["H", "2a", 0.2374, 0.1458, 0.2974], ["H", "2a", 0.23, 0.8995, 0.2475], ["H", "2a", 0.2784, 0.9031, 0.6035], ["H", "2a", 0.3005, 0.1685, 0.8446], ["H", "2a", 0.378, 0.4233, 0.0865], ["H", "2a", 0.4439, -0.022, 0.0814], ["H", "2a", 0.4869, 0.7047, 0.7313], ["H", "2a", 0.4644, 0.7629, 0.2269], ["H", "2a", 0.4759, 0.5333, 0.3039], ["O", "2a", 0.0493, 0.2547, 0.8216], ["N", "2a", 0.2111, 0.3028, 0.6683], ["S", "2a", 0.1884, 0.527, 0.4412], ["S", "2a", 0.4467, 0.285, 0.5412]], "relaxed_in": "r²SCAN+rVV10", "starting_structure": "a measured one from the Crystallography Open Database"}, "values": {"refractive_index_at_long_wavelengths": 1.8, "electronic_permittivity": 3.25, "refractive_index_at_589_nm": 1.85, "refractive_index_at_589_nm_by_polarisation": {"along b": 1.8, "at 45° from a": 1.83, "at 39° from c": 1.92}, "birefringence_at_long_wavelengths": 0.112, "birefringence_at_589_nm": 0.122, "abbe_number": 21, "onset_of_direct_absorption_at_1_per_μm_eV": 3.88, "onset_above_band_gap_eV": 0.02, "onset_of_direct_absorption_at_10_per_μm_eV": 4.13, "direct_absorption_at_589_nm_per_μm": 0, "efficiency_of_an_ideal_solar_cell_0.5_μm_thick_by_direct_absorption_percent": 0.1}, "ground_state": {"method": "r²SCAN+rVV10", "program": "dft", "energy_above_hull_meV_per_atom": 151, "magnetic_order": "none"}, "notes_on_the_results": {"notes": ["Every transition is moved up by 0.89 eV, which makes the least direct gap 3.88 eV, as in HSE06. The band gap in HSE06 is 3.85 eV, and without phonons nothing is absorbed between the two.", "The transition across r²SCAN+rVV10's least direct gap, at a point near k = (0, 0.22, 0.44), is weak: its Kane energy 2|p|²/m is 0.02 eV, as a mean over polarisations. The first transition at that point whose mean Kane energy is 1 eV or more lies 1.36 eV higher.", "The polarisations' onsets lie close together: their spread, from where one reaches 1 per μm to where all do, is 0.04 eV.", "Up to 11 eV, the mean ε₂, smoothed by 0.1 eV, has peaks of 2.2 at 4.4 eV, 2.1 at 5.1 eV, 5.0 at 6.1 eV and 2.2 at 8.9 eV.", "The remaining notes are on the crystal's structure and ground state.", "Its volume ends 9% smaller than in the measured structure from which it began. The calculation leaves out thermal and zero-point expansion."]}, "run_times": {"this_property": ["HSE06 single point with band energies (64 atoms, 18 k-points, bands at 8 k-points): 47 s on 32 vCPUs (Intel Xeon).", "r²SCAN+rVV10 single point with independent-particle optics (64 atoms, 32 k-points, 16-point k-mesh for the optics, 241 bands, k·p interpolation between the k-points): 47 s on 16 vCPUs (AMD EPYC).", "r²SCAN+rVV10 single point with independent-particle optics (64 atoms, 32 k-points, 1 k-point for the optics, 89 empty bands): 39 s on 16 vCPUs (Intel Xeon).", "Together these used 48 vCPU-minutes."]}}